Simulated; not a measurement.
{"formula": "Sr2IrGa3", "space_group": "P6_3/mmc", "property": "optical response and colour of a metal", "method": {"name": "r²SCAN", "program": "dft", "known_error": "In our tests on 21 metals, its reflectance near 633 nm missed the measured one by 4 percentage points in the median, but by 19 to 28 in copper, TiN and AuAl₂, and in an earlier test by 38 in VN."}, "notes": ["The spectrum is that of independent particles, without local fields or spin–orbit coupling. The free electrons' damping isn't calculated, but taken as 0.1 eV. The transitions between bands are smeared by 0.1 eV, and their lifetimes, which would smooth peaks and dips, are left out.", "A reflectance is a flat surface's at normal incidence, and the colour is that of its mirror reflection in daylight. They and ε are means over polarisations. The film is free-standing and has that mean ε, and the sunlight is AM1.5G. The sphere is far smaller than the wavelength, and a value for a range is a mean over photon energy.", "The lowest plasmon is taken as the first energy at which ε₁ rises through zero with an ε₂ under 2, or under 5 if that zero is sharp. The strongest peak of energy loss can lie far higher. Over 8 eV ε₁ often grazes zero, so the plasmon can be many eV wide, and another zero could have counted. Its energy hasn't been tested against measurement."], "structure": {"cell": {"a": 5.792, "c": 8.75}, "sites": [["Sr", "4f", "1/3", "2/3", 0.0496], ["Ir", "2a", 0, 0, 0], ["Ga", "6h", 0.8464, 0.6928, 0.25]], "relaxed_in": "r²SCAN", "starting_structure": "a calculated one from the Alexandria database"}, "values": {"unscreened_plasma_energy_of_free_electrons_eV": 3.54, "least_unscreened_plasma_energy_over_polarisations_eV": 2.94, "polarisation_of_plasmon_and_onset": "across c", "lowest_plasmon_eV": 13.08, "interband_onset_eV": null, "reflectance_percent": {"450 nm": 46, "550 nm": 49, "633 nm": 49, "650 nm": 49}, "permittivity_at_633_nm": {"ε1": 4.3, "ε2": 17}, "interband_ε2": {"0.5 eV": 43, "0.75 eV": 29, "1 eV": 27, "1.25 eV": 23, "1.5 eV": 17, "2 eV": 17, "3 eV": 11, "5 eV": 6.6}, "colour_CIELAB": {"L*": 76, "a*": -3, "b*": 3, "C*": 4}, "sunlight_absorbed_by_an_opaque_piece_percent": 47, "daylight_through_a_10_nm_film_percent": 25, "width_of_hyperbolic_range_eV": 0.0, "absorption_of_a_small_sphere_in_water_um2_per_um3": {"400 to 700 nm": 17, "700 to 1350 nm": 6.5}, "mean_interband_ε2_from_800_to_2500_nm": 27}, "ground_state": {"method": "r²SCAN", "program": "dft", "energy_above_hull_meV_per_atom": 35, "magnetic_order": "none"}, "notes_on_the_results": {"notes": ["The free electrons' plasma energy is 3.54 eV (3.8 across c and 2.9 along c). The plasmon is given for light polarised across c, where the crystal conducts best. That polarisation's ε₁ first rises through zero at 1.15 eV, but with an ε₂ of 14 that is too damped to count as a plasmon. The lowest zero that is sharp, or has little loss, is the plasmon at 13.08 eV.", "Up to 8 eV, the mean ε₂ of the transitions between bands has a local peak of 44 at 0.5 eV. For light polarised across c, the ε₂ of the transitions between bands is already over 1 at 0.3 eV, the lowest energy that is looked at, so no onset is given. A clear window, in which it stays under 1 just above the plasmon, is looked for only where the plasmon lies under 5 eV.", "At 633 nm, by axis, ε is 7.4 + 20i across c and −1.8 + 12i along c.", "The absorption of a small sphere of it in water has no strong, clear peak between 0.5 and 5 eV, but rises to 75 μm² per μm³ by 5 eV. The sphere's plasmon needs ε₁ near −3.5 and a small ε₂.", "From 2.33 eV to 3.36 eV, ε₁ is negative for one polarisation and positive for another, and that is the widest of several such stretches. But to count as hyperbolic it has to be larger in size than ε₂ in both, and no such range is 0.05 eV wide. Within that stretch it comes nearest at 2.69 eV, where ε is −3.7 + 12i across c and 3.3 + 10i along c."]}, "run_times": {"this_property": ["r²SCAN single point with independent-particle optics (12 atoms, 320 k-points, 181 bands, k·p interpolation between the k-points): 1.9 min on 4 vCPUs (AMD EPYC)."]}}